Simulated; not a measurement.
{"formula": "RbLiBeTe2", "space_group": "I-4m2", "property": "band gap", "method": {"name": "HSE06, without phonons or spin–orbit coupling, but for the values that name the coupling", "program": "dft", "known_error": "In our tests on 150 semiconductors to which it gave 1 to 4 eV, HSE06 missed the measured gap by 0.3 eV on average, and was up to about 1 eV too narrow in ionic ones."}, "notes": ["The change that spin–orbit coupling makes to the gap is from HSE06 made self-consistent with it.", "In our tests on 16 gaps under 4 eV, HSE06 with the coupling was 0.2 eV narrower than measured on average, and it can be 1 eV narrower in an ionic crystal.", "Coordinates of k are in the reciprocal axes of the conventional cell."], "values": {"band_gap_eV": 2.88, "gap_type": "indirect", "valence_top_at": "Γ", "conduction_bottom_at": "zone-boundary point k = (0, 0, 1)", "least_direct_gap_eV": 2.92, "least_direct_gap_at": "zone-boundary point k = (0, 0, 1)", "band_gap_with_spin_orbit_eV": 2.58, "least_direct_gap_with_spin_orbit_eV": 2.63}, "structure": {"cell": {"a": 4.25, "c": 14.922}, "sites": [["Rb", "2a", 0, 0, 0], ["Li", "2c", 0, 0.5, 0.25], ["Be", "2d", 0, 0.5, 0.75], ["Te", "4e", 0, 0, 0.3502]], "relaxed_in": "r²SCAN+rVV10", "starting_structure": "a calculated one, made by putting other elements into a structure from the Materials Project or the Crystallography Open Database and relaxing it with the learned potential PET-OMat"}, "ground_state": {"method": "r²SCAN+rVV10", "program": "dft", "energy_above_hull_meV_per_atom": 26, "band_gap_eV": 2.53, "band_gap_with_spin_orbit_eV": 2.26, "magnetic_order": "none"}, "run_times": {"this_property": ["HSE06 single point with band energies (5 atoms, 64 k-points, bands at 3 k-points): 23 s on 16 vCPUs (Intel Xeon).", "HSE06 single point (5 atoms, 32 k-points): 6 s on 16 vCPUs (AMD EPYC).", "HSE06+SOC single point (5 atoms, 32 k-points): 24 s on 16 vCPUs (Intel Xeon).", "Together these used 14 vCPU-minutes."]}}